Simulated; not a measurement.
{"formula": "Rh2AgSn", "space_group": "Fm-3m", "property": "Bader charges", "method": {"name": "r²SCAN, with Bader's analysis of the density", "program": "our DFT code", "known_error": "In our tests on over 100 crystals, our DFT code's and VASP's mean charges of an element differed by 0.01 e in the median, and by about 0.3 e at most, in perchlorates, where our DFT code's match a calculation with all the electrons."}, "notes": ["A Bader charge is not an oxidation state: in a salt it's usually smaller, and in an alloy it also counts how the atoms share the space.", "Our own script averages the atoms' charges, and gives any maximum of the density on a bond between two like atoms of a non-metal or metalloid to those atoms.", "Electrons between the atoms, as in an electride, count as an atom's unless the density has a maximum there.", "The values leave out spin–orbit coupling."], "values": {"mean_charges_e": {"Rh": -0.41, "Ag": 0.04, "Sn": 0.77}, "mean_basin_volumes_Å3": {"Rh": 16.6, "Ag": 14.8, "Sn": 15.4}}, "structure": {"cell": {"a": 6.331}, "sites": [["Rh", "8c", 0.25, 0.25, 0.25], ["Ag", "4a", 0, 0, 0], ["Sn", "4b", 0.5, 0.5, 0.5]], "relaxed_in": "r²SCAN", "starting_structure": "a calculated one from the Alexandria database"}, "ground_state": {"method": "r²SCAN", "program": "our DFT code", "energy_above_hull_meV_per_atom": 28, "magnetic_order": "none"}, "run_times": {"this_property": ["Our DFT code, r²SCAN single point with Bader charges (4 atoms, 15×15×15 k-mesh): 13 s on 4 vCPUs (AMD EPYC)."]}}